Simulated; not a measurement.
{"formula": "BiFe2PaO8", "space_group": "I-4m2", "property": "band gap", "method": {"name": "HSE06, without phonons or spin–orbit coupling", "program": "dft", "known_error": "In our tests on 44 magnetic insulators of 3d metals, HSE06 missed the measured gap, mostly an edge of absorption, by 0.7 eV on average, and was usually too wide."}, "notes": ["The least direct gap is taken within one spin.", "Spin–orbit coupling, which is left out, may narrow this gap, as it does those of UO₃'s forms by 0.4 to 1.0 eV (Wei et al., 2025).", "Without it, HSE06's gaps for four of those are 0.3 to 1.3 eV wider than the measured ones.", "HSE06 can hold up moments and open a false gap in a compound that is really a metal, as many with one d electron or a mixed valence are.", "HSE06 with spin–orbit coupling isn't set up here for magnets.", "Coordinates of k are in the reciprocal axes of the conventional cell.", "The remaining notes are on the crystal's structure and ground state.", "Few compounds of Pa have been made, so a missing competing phase is likelier than usual.", "r²SCAN+U can choose the wrong magnetic order, or give one to a crystal that really has none."], "caution": "The crystal's structure or ground state is in some doubt; see the notes after the results.", "values": {"band_gap_eV": 0.37, "gap_type": "indirect", "valence_top_at": "zone-boundary point k = (1, 0, 0)", "conduction_bottom_at": "Γ", "least_direct_gap_eV": 0.96, "least_direct_gap_at": "Γ", "band_gap_with_spin_orbit_eV": null, "sizes_of_the_largest_moments_within_atomic_spheres_μB": {"Fe": 3.77, "O": 0.12}}, "structure": {"cell": {"a": 6.852, "c": 6.755}, "sites": [["Bi", "2a", 0, 0, 0], ["Fe", "2b", 0, 0, 0.5], ["Fe", "2c", 0, 0.5, 0.25], ["Pa", "2d", 0, 0.5, 0.75], ["O", "8i", 0.1877, 0, 0.3008], ["O", "8i", 0.3097, 0, 0.9447]], "relaxed_in": "r²SCAN+U (U = 2.5 eV on Fe)", "starting_structure": "a calculated one from the Alexandria database"}, "ground_state": {"method": "r²SCAN+U", "program": "dft", "energy_above_hull_meV_per_atom": 158, "band_gap_eV": 0.0, "band_gap_with_spin_orbit_eV": 0.0, "magnetic_order": "ferrimagnetic"}, "notes_on_the_results": {"notes": ["Both edges belong to the spin of the positive moments.", "The remaining notes are on the crystal's structure and ground state.", "Its opposed Fe moments are equal, as in an antiferromagnet, and it counts as ferrimagnetic only because no symmetry relates their sites.", "The crystal comes out as a metal with its U, which suits insulators: a U favours moments, and an order of charges or orbitals that would open a gap can be missed."]}, "run_times": {"this_property": ["HSE06 single point with band energies, 3 runs (12 atoms, 5×5×5 k-mesh, spin-polarised): from 2.7 min (bands at 3 k-points) to 7.5 min (bands at 8 k-points) on 16 vCPUs, summing to 15 min.", "PBEsol+U single point, 2 runs (12 atoms, 3×3×3 k-mesh, spin-polarised): 13 s each on 4 vCPUs (Intel Xeon).", "PBEsol+U search for the lowest filling of the orbitals (12 atoms, 3×3×3 k-mesh, spin-polarised, light settings): 13 s on 4 vCPUs (Intel Xeon).", "Together these used 4.0 vCPU-hours."]}}